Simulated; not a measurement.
{"formula": "Na3Pb2NpS6", "space_group": "C2/m", "property": "refractive index and optical absorption", "method": {"name": "r²SCAN by independent particles, moved to HSE06's gap, without excitons, local fields, phonons or spin–orbit coupling", "program": "dft", "known_error": "We have no test on magnets, and in our tests on 54 other crystals with direct gaps over 1.2 eV, it missed the refractive index measured below the gap by 3% on average."}, "notes": ["In a magnet one shift for all transitions is crude, and those within an ion's own shell, which colour many such crystals, are missing. With Pb and Np, spin–orbit coupling could lower the edge by anything from almost nothing to about 1.2 eV, and no value from this spectrum is corrected for that. If p, d or f levels of Pb and Np form a band edge, spin–orbit coupling mixes them, which can brighten a weak or forbidden transition, though not one that parity forbids. r²SCAN misplaces the f levels of Np, so the transitions from or to them are unreliable.", "Spin–orbit coupling, which is left out, splits a partly filled f shell, and may change the gap and this spectrum markedly.", "The onsets share the error of HSE06's gap. We have no test on such magnets, and in our tests on four magnetic dioxides of actinides HSE06 missed the measured gap by 0.3 eV on average.", "The remaining notes are on the crystal's structure and ground state.", "A partly filled 5f shell has several states in r²SCAN, and a calculation can end in one that is up to 0.1 eV per atom above the lowest, with another gap and another ranking of the magnetic orders.", "The ground state's moments on neptunium are the spins alone, without the orbital moments that spin–orbit coupling brings. The real moments on neptunium, and their order, may be quite different, or they may vanish.", "r²SCAN puts the filled 5f levels of neptunium too high and the empty ones too low, so the real gap may be much wider than r²SCAN's.", "With spin–orbit coupling a gap in r²SCAN is usually too narrow, so it needn't be nearer the real one than the gap without.", "r²SCAN can choose the wrong magnetic order, or give one to a crystal that really has none."], "structure": {"cell": {"a": 7.198, "b": 12.407, "c": 6.94, "beta": 110.13}, "sites": [["Na", "2a", 0, 0, 0], ["Na", "4g", 0, 0.3277, 0], ["Pb", "4h", 0, 0.1688, 0.5], ["Np", "2d", 0, 0.5, 0.5], ["S", "4i", 0.2783, 0, 0.7268], ["S", "8j", 0.2322, 0.3486, 0.7376]], "relaxed_in": "r²SCAN", "starting_structure": "a calculated one from the Alexandria database"}, "values": {"refractive_index_at_long_wavelengths": 2.67, "electronic_permittivity": 7.14, "refractive_index_at_589_nm": 2.84, "refractive_index_at_589_nm_by_polarisation": {"at 43° from c": 2.6, "at 40° from b": 2.92, "at 45° from a": 2.99}, "birefringence_at_long_wavelengths": 0.383, "birefringence_at_589_nm": 0.39, "abbe_number": null, "onset_of_direct_absorption_at_1_per_μm_eV": 1.35, "onset_above_band_gap_eV": 0.04, "onset_of_direct_absorption_at_10_per_μm_eV": 2.25, "direct_absorption_at_589_nm_per_μm": 7.4, "efficiency_of_an_ideal_solar_cell_0.5_μm_thick_by_direct_absorption_percent": 32.2}, "ground_state": {"method": "r²SCAN", "program": "dft", "energy_above_hull_meV_per_atom": 17, "magnetic_order": "antiferromagnetic"}, "notes_on_the_results": {"notes": ["Every transition is moved up by 0.51 eV, which makes the least direct gap 1.31 eV, as in HSE06. That is also its band gap.", "The transition across r²SCAN's least direct gap is forbidden or nearly so: its Kane energy 2|p|²/m is under 0.01 eV. The first transition at that point whose mean Kane energy is 1 eV or more lies 2.87 eV higher.", "The polarisations' onsets lie close together: their spread, from where one reaches 1 per μm to where all do, is 0.08 eV.", "Up to 8 eV, the mean ε₂, smoothed by 0.1 eV, has peaks of 3.0 at 2.4 eV and 12 at 5.3 eV.", "Light of 589 nm lies above the direct gap, so the index there is the real part of a complex one, which we haven't tested and which can change fast with the wavelength. The mean index doesn't rise from 656 nm to 486, where it is 2.88 and 2.75, so it has no Abbe number.", "Sunlight (AM1.5G) offers 35.6 mA/cm² above the band gap of 1.31 eV, of which a film 500 nm thick on a mirror, with no reflection at its front, absorbs 34.6. With only the radiative loss of a perfect absorber with that gap, a film's efficiency would be 32.2%."]}, "run_times": {"this_property": ["HSE06 single point with band energies, 2 runs (24 atoms, 12 k-points, bands at 8 k-points, spin-polarised): 39 to 76 min each on 16 vCPUs (AMD EPYC).", "PBEsol+U single point, 2 runs (24 atoms, 6 k-points, spin-polarised): 13 s to 4.6 min each on 4 vCPUs (AMD EPYC).", "PBEsol+U search for the lowest filling of the orbitals (24 atoms, 6 k-points, spin-polarised, light settings): 4.2 min on 4 vCPUs (AMD EPYC).", "r²SCAN single point with independent-particle optics, 2 runs (24 atoms, 90 k-points, spin-polarised): 6.0 min (1 k-point for the optics, 60 empty bands) and 74 min (131 empty bands, k·p interpolation between the k-points) on 16 vCPUs (AMD EPYC).", "Together these used 53 vCPU-hours."]}}